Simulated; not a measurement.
{"material": "Si₀.₆₂₅Ge₀.₃₇₅/Ge on Si(001)", "family": "junctions of silicon, germanium and tin", "design": {"substrate": "Si", "face": "001", "first": "Si0.625Ge0.375", "second": "Ge"}, "junction": "Si₀.₆₂₅Ge₀.₃₇₅/Ge on Si(001)", "substrate": "Si", "face": "001", "method": "VASP. Each layer is strained to the substrate's lattice and relaxed in r²SCAN+rVV10. Its band edges are HSE06's, plus the shift that spin–orbit coupling gives the valence edge in r²SCAN. A superlattice of the two, relaxed in r²SCAN, lines them up. An alloy's conduction edge is the centre of its lowest unfolded valley. Its valence edge comes from the centre of its cell's three top levels, split again by the standard three-band formula, with its parents' calculated splitting under this strain and the cell's own strength of spin–orbit coupling.", "check_against_measurements": {"summary": "Against 19 measured junctions on (001), the barrier for holes missed by 0.10 eV on average, which passed narrowly. Most were measured by only one laboratory each, 17 have pure silicon as one side, and only three differ in tin, by up to 10%. The four barriers for electrons all join silicon to alloys with at most 35% germanium, so those in germanium-rich or tin alloys are unchecked, as are junctions of germanium with its tin alloys, the (110) face and the gaps.", "properties": {"barrier for holes": {"bar": "met", "least_change_taken_as_resolved": "0.2 eV"}, "barrier for electrons": {"bar": "missed, with only four measured junctions against the six needed, though those were 0.05 eV off on average", "least_change_taken_as_resolved": "0.2 eV"}}}, "limits": "The atoms are at rest and the interfaces abrupt. Each layer is taken as coherent and uniform, whether or not it could be grown so. This method's gaps are mostly too small, by up to about 0.3 eV in cubic III–V compounds, 0.5 in cubic II–VI ones and 0.9 in ZnO, so it can close a narrow gap that is really open. Against the centre of the top levels in cells of 256 atoms, in r²SCAN without spin–orbit coupling, an alloy's valence edge was mostly within 0.04 eV, but up to 0.12 too low in alloys of very unlike anions, whose highest, partly localised level lay up to 0.18 above it. The small cell also mixes the valleys, so the conduction edge can lie 0.3 eV above the cell's lowest level, and is then uncertain by about 0.1.", "definition": "A barrier is the step in energy that a carrier meets in passing from the first layer into the second, as the mean of the superlattice's two interfaces. For electrons it is the second layer's conduction edge less the first's, and for holes the first layer's valence edge less the second's.", "barriers_eV": {"HSE06": {"electrons": 0.269, "holes": -0.621}, "HSE06 with spin–orbit coupling": {"electrons": 0.269, "holes": -0.67}}, "alignment_as_calculated": "of type II, with electrons in the first layer and holes in the second, whose edges lie 0.19 eV apart (within the method's error of touching)", "first_layer": {"material": "Si0.625Ge0.375", "cell": "one special quasirandom structure of 32 atoms", "unstrained_a_by_Vegards_law_A": 5.514, "mean_strain_in_plane_percent": -1.49, "strain_along_growth_axis_percent": 0.84, "mean_tensile_stress_in_plane_GPa": -2.4, "mean_bond_lengths_A": {"Ge–Ge": 2.42, "Si–Ge": 2.379, "Si–Si": 2.345}, "band_gap_eV": {"HSE06": 0.906, "HSE06 with spin–orbit coupling": 0.856}, "HSE06_valleys_above_conduction_edge_eV": {"Δ": [0.0, 0.0, 0.19], "X": [0.15, 0.13, 0.27], "L": [0.74, 0.75, 0.74, 0.75], "Γ": [2.08]}, "splitting_of_top_two_valence_bands_from_its_parents_under_this_strain_eV": 0.073, "small_cells_own_highest_level_above_the_valence_edge_eV": -0.003, "structure_before_relaxing": {"cell_A": [[7.682, 0.0, 0.0], [0.0, 7.682, 0.0], [0.0, 0.0, 11.184]], "symbols": ["Si", "Si", "Si", "Si", "Si", "Si", "Si", "Ge", "Si", "Si", "Si", "Si", "Si", "Si", "Ge", "Ge", "Ge", "Si", "Si", "Si", "Ge", "Si", "Ge", "Ge", "Ge", "Ge", "Ge", "Si", "Ge", "Ge", "Si", "Si"], "positions_A": [[0.0, 0.0, 0.699], [1.92, 0.0, 2.097], [1.92, 1.92, 3.495], [0.0, 1.92, 4.893], [0.0, 0.0, 6.291], [1.92, 0.0, 7.689], [1.92, 1.92, 9.087], [0.0, 1.92, 10.485], [0.0, 3.841, 0.699], [1.92, 3.841, 2.097], [1.92, 5.762, 3.495], [0.0, 5.762, 4.893], [0.0, 3.841, 6.291], [1.92, 3.841, 7.689], [1.92, 5.762, 9.087], [0.0, 5.762, 10.485], [3.841, 0.0, 0.699], [5.762, 0.0, 2.097], [5.762, 1.92, 3.495], [3.841, 1.92, 4.893], [3.841, 0.0, 6.291], [5.762, 0.0, 7.689], [5.762, 1.92, 9.087], [3.841, 1.92, 10.485], [3.841, 3.841, 0.699], [5.762, 3.841, 2.097], [5.762, 5.762, 3.495], [3.841, 5.762, 4.893], [3.841, 3.841, 6.291], [5.762, 3.841, 7.689], [5.762, 5.762, 9.087], [3.841, 5.762, 10.485]]}, "structure_after_relaxing": {"cell_A": [[7.682, 0.0, 0.0], [0.0, 7.682, 0.0], [0.0, 0.0, 11.121]], "symbols": ["Si", "Si", "Si", "Si", "Si", "Si", "Si", "Ge", "Si", "Si", "Si", "Si", "Si", "Si", "Ge", "Ge", "Ge", "Si", "Si", "Si", "Ge", "Si", "Ge", "Ge", "Ge", "Ge", "Ge", "Si", "Ge", "Ge", "Si", "Si"], "positions_A": [[0.009, 0.004, 0.747], [1.897, -0.006, 2.121], [1.91, 1.916, 3.475], [0.004, 1.912, 4.871], [0.007, -0.002, 6.251], [1.895, 0.022, 7.629], [1.903, 1.916, 8.988], [0.039, 1.915, 10.455], [0.029, 3.839, 0.722], [1.897, 3.848, 2.121], [1.906, 5.766, 3.481], [0.036, 5.767, 4.891], [0.026, 3.84, 6.225], [1.894, 3.817, 7.628], [1.93, 5.765, 9.01], [-0.017, 5.769, 10.461], [3.835, -0.021, 0.726], [5.787, 0.024, 2.102], [5.772, 1.896, 3.501], [3.838, 1.91, 4.82], [3.834, 0.003, 6.246], [5.786, -0.028, 7.626], [5.778, 1.896, 9.016], [3.804, 1.914, 10.397], [3.811, 3.865, 0.697], [5.786, 3.815, 2.1], [5.775, 5.787, 3.508], [3.806, 5.769, 4.841], [3.811, 3.836, 6.216], [5.786, 3.872, 7.624], [5.753, 5.787, 9.038], [3.857, 5.772, 10.404]]}}, "second_layer": {"material": "Ge", "cell": "four atoms", "unstrained_a_by_Vegards_law_A": 5.65, "mean_strain_in_plane_percent": -3.86, "strain_along_growth_axis_percent": 2.84, "mean_tensile_stress_in_plane_GPa": -6.5, "mean_bond_lengths_A": {"Ge–Ge": 2.408}, "band_gap_eV": {"HSE06": 0.553, "HSE06 with spin–orbit coupling": 0.455}, "HSE06_valleys_above_conduction_edge_eV": {"Δ": [-0.0, -0.0, 0.68], "L": [0.13, 0.13, 0.13, 0.13], "X": [0.23, 0.23, 0.83], "Γ": [0.62]}, "r2SCAN_splitting_of_top_two_valence_bands_eV": 0.162, "structure_before_relaxing": {"cell_A": [[3.841, 0.0, 0.0], [0.0, 3.841, 0.0], [0.0, 0.0, 5.863]], "symbols": ["Ge", "Ge", "Ge", "Ge"], "positions_A": [[0.0, 0.0, 0.733], [1.92, 0.0, 2.199], [1.92, 1.92, 3.664], [0.0, 1.92, 5.13]]}, "structure_after_relaxing": {"cell_A": [[3.841, 0.0, 0.0], [0.0, 3.841, 0.0], [0.0, 0.0, 5.81]], "symbols": ["Ge", "Ge", "Ge", "Ge"], "positions_A": [[0.0, -0.0, 0.726], [1.92, 0.0, 2.179], [1.92, 1.92, 3.632], [-0.0, 1.92, 5.084]]}}, "superlattice_before_relaxing": {"cell_A": [[7.682, 0.0, 0.0], [0.0, 7.682, 0.0], [0.0, 0.0, 34.113]], "symbols": ["Si", "Si", "Si", "Si", "Si", "Si", "Si", "Ge", "Si", "Si", "Si", "Si", "Si", "Si", "Ge", "Ge", "Ge", "Si", "Si", "Si", "Ge", "Si", "Ge", "Ge", "Ge", "Ge", "Ge", "Si", "Ge", "Ge", "Si", "Si", "Si", "Si", "Si", "Si", "Si", "Si", "Si", "Si", "Ge", "Si", "Si", "Si", "Ge", "Ge", "Ge", "Si", "Ge", "Ge", "Ge", "Ge", "Ge", "Ge", "Ge", "Ge", "Ge", "Ge", "Ge", "Ge", "Ge", "Ge", "Ge", "Ge", "Ge", "Ge", "Ge", "Ge", "Ge", "Ge", "Ge", "Ge", "Ge", "Ge", "Ge", "Ge", "Ge", "Ge", "Ge", "Ge", "Ge", "Ge", "Ge", "Ge", "Ge", "Ge", "Ge", "Ge", "Ge", "Ge", "Ge", "Ge", "Ge", "Ge", "Ge", "Ge"], "positions_A": [[0.009, 0.004, 0.747], [1.897, 7.676, 2.121], [1.91, 1.916, 3.475], [0.004, 1.912, 4.871], [0.007, 7.68, 6.251], [1.895, 0.022, 7.629], [1.903, 1.916, 8.988], [0.039, 1.915, 10.455], [0.029, 3.839, 0.722], [1.897, 3.848, 2.121], [1.906, 5.766, 3.481], [0.036, 5.767, 4.891], [0.026, 3.84, 6.225], [1.894, 3.817, 7.628], [1.93, 5.765, 9.01], [7.665, 5.769, 10.461], [3.835, 7.661, 0.726], [5.787, 0.024, 2.102], [5.772, 1.896, 3.501], [3.838, 1.91, 4.82], [3.834, 0.003, 6.246], [5.786, 7.654, 7.626], [5.778, 1.896, 9.016], [3.804, 1.914, 10.397], [3.811, 3.865, 0.697], [5.786, 3.815, 2.1], [5.775, 5.787, 3.508], [3.806, 5.769, 4.841], [3.811, 3.836, 6.216], [5.786, 3.872, 7.624], [5.753, 5.787, 9.038], [3.857, 5.772, 10.404], [0.009, 0.004, 11.868], [1.897, 7.676, 13.242], [1.91, 1.916, 14.596], [0.004, 1.912, 15.992], [0.029, 3.839, 11.843], [1.897, 3.848, 13.242], [1.906, 5.766, 14.602], [0.036, 5.767, 16.012], [3.835, 7.661, 11.847], [5.787, 0.024, 13.222], [5.772, 1.896, 14.622], [3.838, 1.91, 15.941], [3.811, 3.865, 11.818], [5.786, 3.815, 13.221], [5.775, 5.787, 14.629], [3.806, 5.769, 15.962], [0.0, 0.0, 17.408], [1.92, 0.0, 18.86], [1.92, 1.92, 20.313], [0.0, 1.92, 21.766], [0.0, 0.0, 23.218], [1.92, 0.0, 24.671], [1.92, 1.92, 26.123], [0.0, 1.92, 27.576], [0.0, 0.0, 29.029], [1.92, 0.0, 30.481], [1.92, 1.92, 31.934], [0.0, 1.92, 33.386], [0.0, 3.841, 17.408], [1.92, 3.841, 18.86], [1.92, 5.762, 20.313], [0.0, 5.762, 21.766], [0.0, 3.841, 23.218], [1.92, 3.841, 24.671], [1.92, 5.762, 26.123], [0.0, 5.762, 27.576], [0.0, 3.841, 29.029], [1.92, 3.841, 30.481], [1.92, 5.762, 31.934], [0.0, 5.762, 33.386], [3.841, 0.0, 17.408], [5.762, 0.0, 18.86], [5.762, 1.92, 20.313], [3.841, 1.92, 21.766], [3.841, 0.0, 23.218], [5.762, 0.0, 24.671], [5.762, 1.92, 26.123], [3.841, 1.92, 27.576], [3.841, 0.0, 29.029], [5.762, 0.0, 30.481], [5.762, 1.92, 31.934], [3.841, 1.92, 33.386], [3.841, 3.841, 17.408], [5.762, 3.841, 18.86], [5.762, 5.762, 20.313], [3.841, 5.762, 21.766], [3.841, 3.841, 23.218], [5.762, 3.841, 24.671], [5.762, 5.762, 26.123], [3.841, 5.762, 27.576], [3.841, 3.841, 29.029], [5.762, 3.841, 30.481], [5.762, 5.762, 31.934], [3.841, 5.762, 33.386]]}, "superlattice_after_relaxing": {"cell_A": [[7.682, 0.0, 0.0], [0.0, 7.682, 0.0], [0.0, 0.0, 34.113]], "symbols": ["Si", "Si", "Si", "Si", "Si", "Si", "Si", "Ge", "Si", "Si", "Si", "Si", "Si", "Si", "Ge", "Ge", "Ge", "Si", "Si", "Si", "Ge", "Si", "Ge", "Ge", "Ge", "Ge", "Ge", "Si", "Ge", "Ge", "Si", "Si", "Si", "Si", "Si", "Si", "Si", "Si", "Si", "Si", "Ge", "Si", "Si", "Si", "Ge", "Ge", "Ge", "Si", "Ge", "Ge", "Ge", "Ge", "Ge", "Ge", "Ge", "Ge", "Ge", "Ge", "Ge", "Ge", "Ge", "Ge", "Ge", "Ge", "Ge", "Ge", "Ge", "Ge", "Ge", "Ge", "Ge", "Ge", "Ge", "Ge", "Ge", "Ge", "Ge", "Ge", "Ge", "Ge", "Ge", "Ge", "Ge", "Ge", "Ge", "Ge", "Ge", "Ge", "Ge", "Ge", "Ge", "Ge", "Ge", "Ge", "Ge", "Ge"], "positions_A": [[0.003, 0.006, 0.725], [1.888, 7.686, 2.113], [1.901, 1.913, 3.485], [0.002, 1.911, 4.882], [0.007, 7.678, 6.254], [1.895, 0.022, 7.629], [1.902, 1.916, 8.989], [0.04, 1.914, 10.462], [0.031, 3.836, 0.706], [1.887, 3.837, 2.125], [1.902, 5.768, 3.469], [0.038, 5.768, 4.891], [0.027, 3.843, 6.227], [1.894, 3.818, 7.629], [1.93, 5.766, 9.012], [7.665, 5.771, 10.468], [3.84, 7.687, 0.741], [5.795, 0.023, 2.104], [5.781, 1.895, 3.503], [3.839, 1.91, 4.816], [3.834, 0.002, 6.244], [5.786, 7.652, 7.627], [5.779, 1.895, 9.017], [3.802, 1.913, 10.396], [3.808, 3.836, 0.719], [5.795, 3.815, 2.1], [5.778, 5.786, 3.509], [3.803, 5.77, 4.834], [3.809, 3.836, 6.214], [5.786, 3.875, 7.626], [5.753, 5.789, 9.042], [3.857, 5.773, 10.405], [0.011, 0.004, 11.881], [1.903, 7.673, 13.256], [1.919, 1.923, 14.598], [0.007, 1.917, 15.968], [0.029, 3.84, 11.851], [1.902, 3.852, 13.244], [1.913, 5.76, 14.62], [0.027, 5.764, 16.004], [3.832, 7.661, 11.849], [5.781, 0.026, 13.226], [5.762, 1.895, 14.627], [3.834, 1.916, 15.965], [3.811, 3.867, 11.815], [5.78, 3.814, 13.224], [5.768, 5.788, 14.63], [3.814, 5.765, 15.989], [0.011, 0.008, 17.389], [1.922, 0.007, 18.856], [1.922, 1.923, 20.309], [-0.004, 1.921, 21.755], [-0.001, -0.001, 23.21], [1.922, -0.0, 24.666], [1.922, 1.92, 26.123], [-0.001, 1.921, 27.576], [-0.004, -0.001, 29.028], [1.914, -0.003, 30.481], [1.912, 1.913, 31.934], [0.011, 1.917, 33.421], [0.004, 3.833, 17.38], [1.922, 3.833, 18.844], [1.921, 5.758, 20.295], [-0.001, 5.761, 21.75], [-0.001, 3.842, 23.211], [1.922, 3.841, 24.666], [1.922, 5.761, 26.124], [-0.001, 5.76, 27.575], [-0.0, 3.842, 29.032], [1.915, 3.844, 30.494], [1.911, 5.768, 31.947], [0.005, 5.766, 33.433], [3.83, 0.005, 17.381], [5.76, 0.002, 18.834], [5.76, 1.92, 20.294], [3.845, 1.921, 21.757], [3.842, -0.002, 23.209], [5.761, -0.001, 24.667], [5.76, 1.921, 26.123], [3.842, 1.921, 27.584], [3.845, -0.001, 29.04], [5.768, -0.001, 30.498], [5.772, 1.921, 31.954], [3.832, 1.915, 33.38], [3.837, 3.835, 17.373], [5.76, 3.839, 18.835], [5.761, 5.762, 20.29], [3.842, 5.761, 21.751], [3.843, 3.842, 23.21], [5.761, 3.842, 24.667], [5.76, 5.761, 26.123], [3.842, 5.761, 27.583], [3.842, 3.842, 29.044], [5.768, 3.841, 30.497], [5.772, 5.76, 31.957], [3.838, 5.767, 33.391]]}, "run_times": ["r²SCAN+rVV10 relaxation of a strained layer in VASP, 2 runs (4 to 32 atoms): 154 to 1,399 s each on 16 vCPUs (Intel Xeon).", "r²SCAN and HSE06 levels of a strained layer in VASP, 2 runs (4 to 32 atoms): 197 to 1,446 s each on 16 vCPUs (AMD EPYC).", "r²SCAN levels of a strained layer, without and with spin–orbit coupling, in VASP, 2 runs (4 to 32 atoms): 65 to 461 s each on 16 vCPUs (Intel Xeon).", "r²SCAN relaxation of the superlattice in VASP (96 atoms): 1,131 s on 60 vCPUs (AMD EPYC)."]}